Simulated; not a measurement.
{"formula": "Co3FeO8", "space_group": "Cc", "property": "lattice thermal conductivity", "of": {"temperature_K": 600}, "method": {"name": "the phonons' Boltzmann equation with three-phonon, four-phonon and isotope scattering but none by spins, and wave-like tunnelling between branches, on forces from r²SCAN+U", "program": "The DFT code, phono3py 4.13 and FourPhonon 1.3, with our own scripts for the force constants", "known_error": "Our test against measurement left out runs that failed such a check."}, "notes": ["The crystal is taken as perfectly ordered, and any mixing of its elements on one kind of site, as in a solid solution, would usually lower the conductivity, and greatly if their masses differ widely.", "The forces are those of the ferrimagnetic state that was calculated, at 0 K. Heat that the spins carry is left out, and so is their scattering of phonons. That scattering would lower the lattice's part, above all where the spins are disordered. In our test at 300 K, MnF₂, MnO and MnTe, and NiO and Fe₂O₃ with a U, came out at 0.7 to 1.4 times their measured conductivities, but Cr₂O₃ at 3.4 times.", "An element's sites are numbered in the order in which the structure lists them.", "Wavevectors q are in the reciprocal axes of the conventional cell.", "The remaining notes are on the crystal's structure and ground state.", "In our tests on oxides, the gap in r²SCAN with a U missed measured ones by 0.5 eV on average, and was about as often too wide as too narrow.", "r²SCAN+U can choose the wrong magnetic order, or give one to a crystal that really has none.", "With a U, an order of the d orbitals can distort a crystal far more than it really does."], "caution": "Some of these results are doubtful; see the notes after them.", "structure": {"cell": {"a": 5.55, "b": 9.666, "c": 8.779, "beta": 91.7}, "sites": [["Co", "4a", 0, 0.0824, 0], ["Co", "4a", 0.0044, 0.4148, 0.4942], ["Co", "4a", 0.2461, 0.1673, 0.4991], ["Fe", "4a", 0.2505, 0.332, 0.2163], ["O", "4a", 0.0135, 0.0798, 0.6069], ["O", "4a", 0.0206, 0.2561, 0.3776], ["O", "4a", 0.2483, 0.0009, 0.8911], ["O", "4a", 0.2495, 0.3347, 0.6073], ["O", "4a", 0.2488, 0.4814, 0.3752], ["O", "4a", 0.2515, 0.1613, 0.1065], ["O", "4a", 0.4653, 0.261, 0.3759], ["O", "4a", 0.4979, 0.0842, 0.6044]], "relaxed_in": "r²SCAN+U (U = 2.3 eV on Co and 2.5 eV on Fe)", "starting_structure": "a calculated one from the Materials Project"}, "values": {"conductivity_W_per_m_K": null}, "ground_state": {"method": "r²SCAN+U", "program": "dft", "energy_above_hull_meV_per_atom": 206, "magnetic_order": "ferrimagnetic", "kind_of_order_is_decided_in_this_method": false}, "notes_on_the_results": {"notes": ["The conductivity isn't settled, since the fitted force constants miss the cubic forces by 33.6%, where the limit is 25%. That is a failure of the fit, which in a magnet or a metal can come of the electrons changing their state as the atoms move.", "The solution itself came to 6.89 W/(m K), as a mean over directions. That and the figures below may be far off, and count as no values. The force constants were fitted to the forces in 138 randomly displaced supercells, without the long-range forces of Born charges, for which the crystal's gap in r²SCAN+U is too narrow.", "By direction, the solution came to 8.51 W/(m K) along a, 8.24 along b and 3.92 along c.", "The heat capacity is 3.84 MJ/(m³ K). In displacements as large as classical thermal motion's, the cubic forces are 21% of the harmonic ones. The strongest bonds set that figure, which says little of a loosely held atom. Over all the modes, most of which carry little heat, the phonons' widths are on average 1.8% of their frequencies. Four-phonon collisions make 4% of the scattering of those that carry the heat.", "Half of the heat is carried by phonons below 88 cm⁻¹, and nine tenths below 166, in a spectrum that reaches 669. Half is carried by free paths of over 23 nm, in modes that hold 0.84% of the heat capacity. Half is carried by phonons that are faster than 3.7 km/s, and half by those that live longer than 5.8 ps. These medians follow whichever modes still carry the heat, so more scattering can raise them. Those figures are of the mean over directions. In the worst one, half of the heat is carried by modes that hold 0.42% of the heat capacity, and the carriers' velocities have a median component that way of 2.4 km/s, and their lifetimes a median of 6.9 ps. In the best, those are 0.55%, 3.3 km/s and 5.3 ps.", "By frequency, in steps of 50 cm⁻¹ from zero, the shares of the heat are 17, 42, 28, 6, 2 and 1%, with 4% above 300. By branch, counted from the lowest at each wavevector, the first 6 carry 19, 26, 24, 9, 10 and 3%, and the other 66 together 10%.", "These are the 8 modes with the largest shares of the heat on this mesh of 210 wavevectors, each with its number of equivalent wavevectors, its frequency, speed and lifetime, and their joint share: branch 3 at q = (1/7, 0, 0), ×2, 63 cm⁻¹, 7.1 km/s, 19 ps, 4.3%; branch 3 at q = (0, 1/3, 0), ×2, 83 cm⁻¹, 6.9 km/s, 12 ps, 3.5%; branch 3 at q = (0, 1/3, 1/5), ×4, 91 cm⁻¹, 6.5 km/s, 7.0 ps, 2.9%; branch 3 at q = (0, 0, 1/5), ×2, 43 cm⁻¹, 5.6 km/s, 24 ps, 2.8%; branch 3 at q = (1/7, 1/3, 0), ×4, 104 cm⁻¹, 6.5 km/s, 6.9 ps, 2.8%; branch 2 at q = (1/7, 0, 0), ×2, 37 cm⁻¹, 4.3 km/s, 31 ps, 2.6%; branch 2 at q = (1/7, 1/3, 0), ×4, 58 cm⁻¹, 4.2 km/s, 13 ps, 2.2%; branch 2 at q = (0, 1/3, 0), ×2, 48 cm⁻¹, 4.1 km/s, 20 ps, 2.1%. The modes nearest Γ also stand for the longer waves that the mesh misses, so their shares, and those of the lowest frequencies, depend on the mesh.", "It would be 3% higher without four-phonon scattering, the same with one isotope of each element, and the same by relaxation times, which treat every collision as resisting the flow. Tunnelling between modes gives 9% of it, or 0.63 W/(m K), which is left out of the shares of the heat above. Our own correction for the longest sound waves, which phono3py's mesh samples poorly, gives 15% of the conductivity. In grains of 100 nm, whose walls scatter every phonon, it is 5.20 W/(m K), or 75% as much. That includes 0.63 W/(m K) of tunnelling, which was calculated again with the walls' scattering added to the modes' widths. Of the heat in those grains, tunnelling aside, half is carried below 100 cm⁻¹ and nine tenths below 199, and the lowest three branches carry 62%. With tunnelling, the conductivity within such a grain is 6.41 W/(m K) along a, 6.26 along b and 2.92 along c. Tunnelling isn't calculated again for the mean values without four-phonon scattering and with one isotope of each element, but is held at 0.63 W/(m K).", "By the fitted force constants, the lowest optical mode at Γ is 93 cm⁻¹, moving the atoms mostly along b, with 61% of its kinetic energy on Co (22% on Co2 and 20% on Co1) and 34% on O; and the lowest mode of the waves that double the cell, at q = (0, 0, 1/2), is 54 cm⁻¹, moving the atoms mostly along b, with 52% of its kinetic energy on Co (18% on Co2 and 17% on Co3), 34% on O and 13% on Fe. A mode can be low because its atoms are heavy, so these shares needn't show which atom is held most loosely.", "A separate calculation of its harmonic spectrum, by frozen waves, found no imaginary mode at its own wavevectors.", "The remaining notes are on the crystal's structure and ground state.", "The crystal's relaxation began in space group P6_3mc with 24 atoms in the primitive cell, and didn't keep that symmetry.", "The magnetic order is undecided, since the states that were compared may fill their orbitals differently."]}, "run_times": {"this_property": ["Drawing of randomly displaced supercells: 6 s on 4 vCPUs (AMD EPYC).", "r²SCAN+U single point, 146 runs (spin-polarised): from 2.4 min (72 atoms, 3×3×3 k-mesh) to 67 min (120 atoms, 30 k-points) on 16 vCPUs (Intel Xeon), summing to 26 h.", "phono3py and FourPhonon, phonon Boltzmann transport with three-phonon scattering and randomly sampled four-phonon processes, after a fit of force constants to given forces (24 atoms, 210 three-phonon q-points): 14 min on 16 vCPUs (Intel Xeon).", "Together these used 425 vCPU-hours."]}}